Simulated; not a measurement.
{"formula": "CsRb2MnBr5", "space_group": "I4/mcm", "property": "refractive index and optical absorption", "method": {"name": "r²SCAN+U+rVV10 by independent particles, moved to HSE06's gap, without excitons, local fields, phonons or spin–orbit coupling", "program": "dft", "known_error": "We have no test on magnets, and in our tests on 54 other crystals with direct gaps over 1.2 eV, it missed the refractive index measured below the gap by 3% on average."}, "notes": ["In a magnet one shift for all transitions is crude, and those within an ion's own shell, which colour many such crystals, are missing.", "The onsets share the error of HSE06's gap. We have no test on such salts of divalent manganese, and in our tests on ten ionic halides without moments, to which it gave 4 to 6 eV, HSE06 was 1.1 to 2.6 eV narrower than the measured band gap.", "The remaining notes are on the crystal's structure and ground state.", "In our tests on five chlorides and bromides, the gap in r²SCAN with a U was up to 1.5 eV too narrow.", "r²SCAN+U+rVV10 can choose the wrong magnetic order, or give one to a crystal that really has none."], "caution": "The crystal's structure or ground state is in some doubt; see the notes after the results.", "structure": {"cell": {"a": 9.164, "c": 15.219}, "sites": [["Cs", "4a", 0, 0, 0.25], ["Rb", "8h", 0.1564, 0.6564, 0], ["Mn", "4b", 0, 0.5, 0.25], ["Br", "4c", 0, 0, 0], ["Br", "16l", 0.1504, 0.6504, 0.3523]], "relaxed_in": "r²SCAN+U+rVV10 (U = 1.7 eV on Mn)", "starting_structure": "a calculated one from the Alexandria database"}, "values": {"refractive_index_at_long_wavelengths": 1.72, "electronic_permittivity": 2.95, "refractive_index_at_589_nm": 1.75, "refractive_index_at_589_nm_by_polarisation": {"across c": 1.74, "along c": 1.76}, "birefringence_at_long_wavelengths": 0.012, "birefringence_at_589_nm": 0.013, "abbe_number": 35, "onset_of_direct_absorption_at_1_per_μm_eV": 5.03, "onset_above_band_gap_eV": 0.11, "onset_of_direct_absorption_at_10_per_μm_eV": 5.24, "direct_absorption_at_589_nm_per_μm": 0, "efficiency_of_an_ideal_solar_cell_0.5_μm_thick_by_direct_absorption_percent": 0.0}, "ground_state": {"method": "r²SCAN+U+rVV10", "program": "dft", "energy_above_hull_meV_per_atom": 7, "magnetic_order": "antiferromagnetic", "kind_of_order_is_decided_in_this_method": false}, "notes_on_the_results": {"notes": ["Every transition is moved up by 0.66 eV, which makes the least direct gap 5.01 eV, as in HSE06. The band gap in HSE06 is 4.92 eV, and without phonons nothing is absorbed between the two.", "The transition across r²SCAN+U+rVV10's least direct gap, at Γ, is allowed: its Kane energy 2|p|²/m is 3.06 eV, as a mean over polarisations (3.3 across c and 2.6 along c). That is summed over the 3 transitions within about 0.03 eV of the lowest.", "Up to 12 eV, the mean ε₂, smoothed by 0.1 eV, has peaks of 0.66 at 5.3 eV, 1.9 at 6.4 eV, 5.4 at 8.3 eV and 4.1 at 9.6 eV.", "The remaining notes are on the crystal's structure and ground state.", "The magnetic order is undecided, since the lowest states are too close to rank with confidence.", "The gap depends on the order: in r²SCAN+U+rVV10 and on the same k-points, another state, with a net moment of 5.0 μB per formula unit, has a gap that is 0.14 eV narrower."]}, "run_times": {"this_property": ["HSE06 single point with band energies (18 atoms, 2×2×2 k-mesh, bands at 2 k-points, spin-polarised): 36 s on 16 vCPUs (Intel Xeon).", "r²SCAN+U+rVV10 single point with independent-particle optics (18 atoms, 75 k-points, 196 bands, k·p interpolation between the k-points, spin-polarised): 2.0 min on 16 vCPUs (Intel Xeon).", "r²SCAN+U+rVV10 single point with independent-particle optics (18 atoms, 75 k-points, 1 k-point for the optics, 61 empty bands, spin-polarised): 1.8 min on 16 vCPUs (Intel Xeon).", "Together these used 70 vCPU-minutes."]}}